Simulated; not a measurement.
{"formula": "ZrMnSi", "space_group": "P-62m", "property": "electric field gradients and quadrupole couplings", "method": {"name": "r²SCAN", "program": "dft", "known_error": "In our tests on 74 crystals, none a known magnet or with a U, 83 quadrupole couplings lay typically 10% from the measured ones, but small ones can be far off, and in four salts with nearly degenerate d orbitals Fe's Mössbauer splittings were mostly 1.6 to 3 times too large."}, "notes": ["The gradients are for atoms at rest. Vzz is the tensor's principal value of largest size. A coupling is the size of eQVzz/h, for the isotope's tabulated quadrupole moment Q (Stone, IAEA, INDC(NDS)-0833, 2021). A site's number counts its element's sites in the structure's order.", "The gradients are those of the magnetic state, whose order, uneven filling of the orbitals or slight distortion can give a site a gradient or an asymmetry that the structure's symmetry forbids. Where it makes a site's atoms differ, the largest is given. An NQR line leaves out the hyperfine field of that order, which would split it.", "The remaining notes are on the crystal's structure and ground state.", "r²SCAN can give a metal moments that are too large, or that the real one lacks, and can choose the wrong order.", "r²SCAN's large moments on Mn made several metals' volumes over 5% too large in our tests."], "caution": "Some of these results are doubtful; see the notes after them.", "structure": {"cell": {"a": 6.693, "c": 3.783}, "sites": [["Zr", "3f", 0.4141, 0, 0], ["Mn", "3g", 0.7575, 0, 0.5], ["Si", "1a", 0, 0, 0], ["Si", "2d", "1/3", "2/3", 0.5]], "relaxed_in": "r²SCAN", "starting_structure": "a calculated one from the Open Quantum Materials Database"}, "values": {"sites": {"Zr": {"Vzz_1e21_V_per_m2": 1.34, "asymmetry": 0.49, "isotope": "91Zr", "quadrupole_coupling_size_MHz": 5.69, "highest_NQR_line_MHz": 1.64}, "Mn": {"Vzz_1e21_V_per_m2": 1.36, "asymmetry": 0.18, "Vzz_axis": "along c", "isotope": "55Mn", "quadrupole_coupling_size_MHz": 10.8, "highest_NQR_line_MHz": 3.23}, "Si1": {"Vzz_1e21_V_per_m2": -0.76, "asymmetry": 0.0}, "Si2": {"Vzz_1e21_V_per_m2": -1.16, "asymmetry": 0.0}}}, "ground_state": {"method": "r²SCAN", "program": "dft", "energy_above_hull_meV_per_atom": 10, "magnetic_order": "ferromagnetic"}, "notes_on_the_results": {"notes": ["By Löwdin's projections, Mn's d orbitals hold 5.68 electrons, and dxy + dx²−y² − (dxz + dyz)/2 − dz² is +0.02, with z along the axis of Vzz. These counts move charge from anions to cations, so they compare only between sites with like neighbours, and to about 0.03 electron. A positive imbalance makes Vzz more positive, but uneven p orbitals, which aren't counted, often outweigh it.", "At Zr, Si1 and Si2, a coarser mesh of k-points may change the gradient by up to a quarter, or by 0.04 × 10²¹ V/m² where it is small.", "The remaining notes are on the crystal's structure and ground state.", "The crystal lies 10 meV per atom above another structure of this formula, one from the Materials Project in space group Pnma."]}, "run_times": {"this_property": ["r²SCAN single point with electric field gradients, 2 runs (9 atoms, spin-polarised): 35 s (1,700 k-points) and 67 s (3,168 k-points) on 16 vCPUs (AMD EPYC).", "r²SCAN single point (9 atoms, 832 k-points, spin-polarised): 83 s on 4 vCPUs (AMD EPYC).", "Together these used 33 vCPU-minutes."]}}